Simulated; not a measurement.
{"formula": "CaPt3O4", "space_group": "Pm-3n", "property": "electric field gradients and quadrupole couplings", "method": {"name": "r²SCAN", "program": "dft", "known_error": "In our tests on 74 crystals, 83 quadrupole couplings of various elements lay typically 10% from the measured ones, and within 25% four times in five, though small ones can be far off."}, "notes": ["The gradients are for atoms at rest. Vzz is the tensor's principal value of largest size. A coupling is the size of eQVzz/h, for the isotope's tabulated quadrupole moment Q (Stone, IAEA, INDC(NDS)-0833, 2021).", "Spin–orbit coupling is left out, which can move the gradients at and beside Pt. In our tests it moved some heavy elements' by next to nothing, and Bi's in Bi₂Se₃ by over half."], "caution": "The crystal's structure or ground state is in some doubt; see the notes after the results.", "values": {"sites": {"Ca": {"Vzz_1e21_V_per_m2": 0.0}, "Pt": {"Vzz_1e21_V_per_m2": null}, "O": {"Vzz_1e21_V_per_m2": -13.8, "asymmetry": 0.0, "Vzz_axis": "along ⟨111⟩", "isotope": "17O", "quadrupole_coupling_size_MHz": 8.57, "highest_NQR_line_MHz": 2.57}}}, "structure": {"cell": {"a": 5.803}, "sites": [["Ca", "2a", 0, 0, 0], ["Pt", "6c", 0.25, 0, 0.5], ["O", "8e", 0.25, 0.25, 0.25]], "relaxed_in": "r²SCAN", "starting_structure": "a calculated one from the Materials Project"}, "ground_state": {"method": "r²SCAN", "program": "dft", "energy_above_hull_meV_per_atom": 27, "magnetic_order": "none"}, "notes_on_the_results": {"notes": ["In 10²¹ V/m², Vzz comes out as −13.2 (asymmetry 0.00) at Pt. That isn't given as a value, since it's what is left of large parts that cancel, on which our codes have disagreed.", "Among the atoms of O, Vzz lies along 4 different directions.", "By Löwdin's projections, O's p orbital along the axis of Vzz holds 1.85 electrons, and the two across it 1.55 each on average. These counts move charge from anions to cations, so they compare only between sites with like neighbours, and to about 0.03 electron. In our tests such counts followed large changes of a gradient, but not always those of about 10%.", "The remaining notes are on the crystal's structure and ground state.", "The ground state's bands, in r²SCAN, touch or overlap only slightly, and that functional can close a real gap."]}, "run_times": {"this_property": ["r²SCAN single point with electric field gradients (16 atoms, 11×11×11 k-mesh): 8 s on 16 vCPUs (AMD EPYC).", "r²SCAN single point with electric field gradients (16 atoms, 500 k-points): 11 s on 4 vCPUs (AMD EPYC).", "r²SCAN single point (16 atoms, 500 k-points): 14 s on 4 vCPUs (AMD EPYC).", "Together these used 3.8 vCPU-minutes."]}}